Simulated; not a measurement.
{"formula": "CoIn3", "space_group": "P4_2/mnm", "property": "pair of antisites", "of": {"defect": "Co and In on each other's sites", "charge": 0}, "method": {"name": "r²SCAN supercell, relaxed in a fixed cell", "program": "dft", "known_error": "It wasn't checked against measurement; in seven tests a larger cell changed it by up to 0.34 eV, and may change it by more where the two atoms aren't neighbours or leave their sites."}, "notes": ["An element's sites are numbered in the order in which the structure lists them."], "caution": "The crystal's structure or ground state is in some doubt; see the notes after the results.", "structure": {"cell": {"a": 6.809, "c": 7.073}, "sites": [["Co", "4f", 0.1528, 0.1528, 0], ["In", "4c", 0, 0.5, 0], ["In", "8j", 0.3459, 0.3459, 0.258]], "relaxed_in": "r²SCAN", "starting_structure": "a measured one from the Crystallography Open Database"}, "values": {"energy_to_exchange_two_nearby_atoms_eV": null}, "ground_state": {"method": "r²SCAN", "program": "dft", "energy_above_hull_meV_per_atom": 0, "magnetic_order": "none"}, "notes_on_the_results": {"notes": ["Its energy isn't settled. It changes the moments of atoms over 5.1 Å away by up to 0.5 μB, so either its own holes or electrons have settled far from it, or the whole supercell has turned magnetic. A pair that lies 0.12 eV above the cheapest fails a check. It changes the moments of atoms over 5.0 Å away by up to 0.4 μB, so either its own holes or electrons have settled far from it, or the whole supercell has turned magnetic. In a supercell of 48 atoms that repeats every 9.6 Å, the calculation gave 2.22 eV for the exchange of Co–In1 (4.38 Å). The cell's net moment changed by 3.16 μB. A lone swap's energy in this crystal may be very different, so nothing here counts as a value. A learned potential (PET-OMat) gave DFT its first guess.", "The remaining notes are on the crystal's structure and ground state.", "Learned potentials relaxed some other structures of this formula and put them higher, and DFT didn't calculate them, so one may still be lower."]}, "run_times": {"this_property": ["The learned potential PET-OMat, relaxations of a supercell with an antisite pair, 2 runs (48 atoms): 71 s (2 defect positions) and 90 s (3 defect positions) on 16 vCPUs (AMD EPYC).", "r²SCAN relaxation in a fixed cell, 13 runs (48 atoms, 18 k-points): from 6.5 min (4 steps) to 2.4 h (spin-polarised, 9 steps) on 16 vCPUs, summing to 8.9 h.", "r²SCAN relaxation in a fixed cell (48 atoms, 18 k-points, spin-polarised, 17 steps): 2.2 h on 32 vCPUs (AMD EPYC).", "r²SCAN single point, 3 runs: from 48 s (16 atoms, 432 k-points) to 12 min (48 atoms, 18 k-points, spin-polarised) on 16 vCPUs, summing to 21 min.", "r²SCAN single point (16 atoms, 54 k-points): 17 s on 4 vCPUs (AMD EPYC).", "r²SCAN single point, 11 runs (48 atoms, spin-polarised): from 11 min (18 k-points) to 99 min (144 k-points) on 32 vCPUs, summing to 5.3 h.", "r²SCAN single point, with its SCF unconverged, 8 runs (48 atoms, 18 k-points, spin-polarised): 10 to 18 min each on 16 vCPUs (AMD EPYC), summing to 2.0 h.", "r²SCAN relaxation in a fixed cell, with its SCF unconverged (48 atoms, 18 k-points, spin-polarised, 5 steps): 43 min on 16 vCPUs (AMD EPYC).", "Together these used 434 vCPU-hours.", "Its runs, timed or not, include those on the perfect crystal."]}}